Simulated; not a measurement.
{"formula": "RhAuBi4", "space_group": "P4/mmm", "property": "plasma frequency and Fermi velocity", "method": {"name": "r²SCAN+rVV10", "program": "The DFT code and BoltzTraP2 26.3.1", "known_error": "In our tests on 28 metals, its plasma frequencies missed the measured ones by 13% in the median and were mostly too high, most of all in the magnets Fe and FeSn, at 1.7 and 2.6 times the measured."}, "notes": ["BoltzTraP2 interpolated the bands from 2100 irreducible k-points. The sums over the Fermi surface are at 300 K, without spin–orbit coupling. The plasma frequency is Drude's, unscreened. All electrons are taken to have one mean free path λ, which isn't calculated. Correlations that make electrons heavier are left out."], "structure": {"cell": {"a": 4.793, "c": 6.881}, "sites": [["Rh", "1a", 0, 0, 0], ["Au", "1d", 0.5, 0.5, 0.5], ["Bi", "4i", 0, 0.5, 0.2361]], "relaxed_in": "r²SCAN+rVV10", "starting_structure": "a calculated one from the Alexandria database"}, "values": {"plasma_frequency_eV": 5.31, "rms_fermi_velocity_1e5_m_per_s": 9.34, "resistivity_times_mean_free_path_1e-16_ohm_m2": 16.9, "lowest_plasma_frequency_eV": 5.26, "highest_plasma_frequency_eV": 5.33, "resistivity_times_mean_free_path_along_best_axis_1e-16_ohm_m2": 16.7, "resistivity_times_mean_free_path_along_worst_axis_1e-16_ohm_m2": 17.0}, "ground_state": {"method": "r²SCAN+rVV10", "program": "dft", "energy_above_hull_meV_per_atom": 30, "magnetic_order": "none"}, "notes_on_the_results": {"notes": ["The plasma frequency is 5.33 eV in the ab plane and 5.26 along c, with a root mean square of 5.31. On their own k-mesh, these sums have 0.33 states per eV and atom at the Fermi level.", "The resistivity times λ is 17.0 × 10⁻¹⁶ Ω m² in the ab plane and 16.7 along c, with a harmonic mean of 16.9."]}, "run_times": {"this_property": ["r²SCAN+rVV10 single point with band energies, 2 runs (6 atoms, 256 k-points): 12 s (bands at 60 k-points) and 16 s (bands at 135 k-points) on 4 vCPUs (AMD EPYC).", "r²SCAN+rVV10 single point with band energies, 2 runs (6 atoms, 256 k-points, bands at 320 k-points): 9 to 15 s each on 16 vCPUs (AMD EPYC).", "BoltzTraP2, band interpolation and Boltzmann transport, 5 runs (6 atoms, 5 bands): from 8 s (60 irreducible k-points) to 49 s (2,100 irreducible k-points) on 4 vCPUs (AMD EPYC), summing to 1.7 min.", "r²SCAN+rVV10 single point with band energies, 6 runs (6 atoms, 256 k-points): from 9 s (bands at 320 k-points) to 19 s (bands at 1,050 k-points) on 16 vCPUs (AMD EPYC), summing to 76 s.", "Together these used 35 vCPU-minutes."]}}